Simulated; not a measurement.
{"formula": "ZnH2C4O4", "space_group": "C2/c", "property": "orbital make-up of the electronic states", "method": {"name": "r²SCAN, with Löwdin's projections of the states", "program": "our DFT code", "known_error": "In our tests on 61 crystals, our DFT code and VASP agreed within 0.05 eV on a centre and 1 point on a share nine times in ten, but another choice of orbitals often changes a share by 10 to 60% of itself, and typically moves a centre by 0.1 eV, or by 0.3 for an early metal's d and 0.7 for a metal's p."}, "notes": ["Our DFT code projects the states on free atoms' orbitals, made orthogonal by Löwdin's method, and our own script averages over energy, so counts and shares are approximate.", "A shell's centre is the mean energy of the middle 80% of its filled states, over all its element's atoms, and its marks are the means around their 10% and 90% points. Its count includes its share of the bonds, so a formally empty shell has one too.", "What a shell has below the lowest energy that is counted, as in the 2s bands of N, O and F, is left out, so its count can be short.", "In our tests against measurement (in arXiv:1505.05245 and arXiv:2007.11150), r²SCAN put the d states of Zn and Cd 1.6 to 3.2 eV too high.", "Energies are from the valence-band top, and states are counted down to −12 eV, or −17 for Zn 3d. A shell may have gaps between its marks, so its centre is a mean and needn't be a level. Weight in a distant band can pull a mark far out, and the centre too.", "The shares of the highest filled and the lowest empty state are means over any states that are degenerate with them. Those within 0.3 eV can differ, since a flatter band nearby can outweigh that state.", "The rest of the states lies in shells that aren't named, such as most elements' outer s, or in no orbital, as between the atoms. Most metals' empty p shells aren't projected on, so their neighbours' counts and shares take in part of that weight.", "The remaining notes are on the crystal's structure and ground state.", "The gap in r²SCAN is typically 20 to 30% too narrow, by our tests."], "values": {"filled_shells": {"Zn 3d": {"electrons_per_atom": 9.9, "centre_eV": -3.79, "lower_mark_eV": -5.6, "upper_mark_eV": -2.2}, "H 1s": {"electrons_per_atom": 0.7, "centre_eV": -4.97, "lower_mark_eV": -8.8, "upper_mark_eV": -2.5}, "C 2p": {"electrons_per_atom": 2.4, "centre_eV": -4.51, "lower_mark_eV": -8.9, "upper_mark_eV": -0.6}, "O 2p": {"electrons_per_atom": 4.8, "centre_eV": -2.87, "lower_mark_eV": -7.3, "upper_mark_eV": -0.3}}, "shares_within_0.3_eV_of_the_valence_band_top_percent": {"O 2p": 76, "C 2p": 12, "Zn 3d": 9, "H 1s": 1, "the rest": 2}, "shares_within_0.3_eV_of_the_conduction_band_bottom_percent": {"C 2p": 68, "O 2p": 27, "the rest": 4}, "shares_of_the_highest_filled_state_percent": {"O 2p": 73, "C 2p": 16, "Zn 3d": 7, "H 1s": 1, "the rest": 3}, "shares_of_the_lowest_empty_state_percent": {"C 2p": 68, "O 2p": 28, "the rest": 4}}, "structure": {"cell": {"a": 8.241, "b": 5.296, "c": 11.351, "beta": 104.6}, "sites": [["Zn", "4e", 0, 0.1531, 0.25], ["H", "8f", 0.0827, 0.3042, 0.031], ["C", "8f", 0.2007, 0.2109, 0.0348], ["C", "8f", 0.2486, 0.0019, 0.6216], ["O", "8f", 0.1193, 0.3775, 0.3791], ["O", "8f", 0.1569, 0.0577, 0.6922]], "relaxed_in": "r²SCAN", "starting_structure": "a measured one from the Crystallography Open Database"}, "ground_state": {"method": "r²SCAN", "program": "our DFT code", "energy_above_hull_meV_per_atom": 189, "magnetic_order": "none"}, "run_times": {"this_property": ["Our DFT code, r²SCAN single point with density of states (22 atoms, 108 k-points, 845-point k-mesh for the density of states): 25 s on 16 vCPUs (AMD EPYC)."]}}